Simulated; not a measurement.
{"material": "amorphous ZnSnO₃", "defect": "interstitial Co", "method": "These results are calculated by density functional theory, in the hybrid HSE06 unless a key names another functional. The film is modelled by 6 periodic cells, with no surface, which were chosen from 8 for a low energy and a wide gap. First the learned potential PET-MAD-S 1.6 quenched them from the melt at about 60 K/ps, with springs to keep hot anions from pairing. r²SCAN then aged each by keeping whichever of over 100 local disturbances lowered it, and r²SCAN+rVV10 relaxed it to zero stress. Plain r²SCAN then relaxed its atoms once more. Each site is a random hollow of a cell. The film only relaxes about the defect, and isn't melted or annealed with it, so an impurity that was there during growth may be bonded otherwise. The search can move the defect by a bond or more, and to another place at each charge. Our plane-wave PAW DFT code relaxed each charge at fixed volume and spin, first in r²SCAN (500 eV) from distorted starts and from the neighbouring charges' structures, and then in HSE06 (450 eV) from the best of those, at the k-point (¼, ¼, ¼), with Γ too for the band edges. Spin–orbit coupling and zero-point motion are left out. Charged cells have Kumagai and Oba's correction, and vertical levels that of Gake et al., both in our own code, with the film's dielectric constants from perturbation theory in r²SCAN, at Γ in one to three of its cells.", "known_error": "In our tests, mostly on vacancies, H and main-group guests in oxides and nitrides, a site's thermodynamic level in HSE06 moved by 0.05 eV in VASP at the same structures (root mean square), by 0.2 in a cell four times as large, and by 0.2 with 60% more starts, which moved a mean of six sites by 0.1. Most hardly moved, and a few by 1 eV or more. Those starts moved HSE06's vertical levels by 0.4 eV, and formation energies in both HSE06 and r²SCAN by 0.2, apart from two sites in Si₃N₄. Where we compared them, HSE06's gaps of such cells lay from about 1.5 eV under measured ones (SiO₂ and AlN) to about 1 over (Nb₂O₅), so whether a level near an edge is in a real film's gap isn't settled.", "check_against_measurements": "In HSE06, eleven vertical levels in amorphous oxides were 0.9 eV from measured absorption, photoemission and detrapping energies (root mean square), which misses our bar of 0.6, though an absorption also has the attraction that these leave out. The error in a change was 1.2 eV, against 2.1 for predicting none. HSE06's thermodynamic levels in two silicate glasses failed against redox potentials in melts: under 80% of pairs were in order, and changes were worse than predicting none. A melt compensates each charge and these cells don't, and the errors follow the defect's charge, by about 1 eV for each unit.", "definitions": "A level is the Fermi level at which two relaxed charges are equal in energy, whatever barrier lies between them. A vertical level keeps the atoms of its first charge, and has no attraction between electron and hole. Each method's edges are its own highest filled and lowest empty levels of the same cell with nothing added. They can be tail states, and they and the film's own traps can lie on the miscoordinated atoms that a fast quench leaves. U is the level at which a charge gains an electron less that at which it loses one. It is given only at sites where every carrier is on or beside the defect, and the spin on the Co changes in both steps with no bond between anions made or broken, so its mean needn't be the difference of the mean levels. A carrier counts as spread if under about half of it lies in a sphere of 15 atoms' volume. So small a cell can't hold a shallow, hydrogen-like state. A state with no unpaired electron is spin-restricted. Each method has its own state of each charge, which is the lowest that it found, except that one with a spread carrier has to be 0.7 eV lower to count, and one with a carrier trapped elsewhere 0.5 eV. Charges that weren't tried can be lower, as the film itself can trap further carriers. A bond is any contact within 0.45 Å of the covalent radii's sum that no third atom bridges at over 80°. Formation energies have the Fermi level at the method's own valence edge, and exchange atoms with fcc Co. They leave out what the glass itself gained, where undoing the defect shows a gain. If the Co held all the change, its formal valence would be the charge. An atom's spin or share is that in its Voronoi cell.", "charges_tried": ["+4", "+3", "+2", "+1", "0"], "site": "4 of 6", "place_angstrom": [7.47, 4.93, 1.91], "the_host_cells_atoms_by_number_of_bonds_in_r2scan": {"O": {"2": 1, "3": 41, "4": 21}, "Sn": {"5": 6, "6": 15}, "Zn": {"3": 2, "4": 13, "5": 5, "6": 1}}, "structure_before_relaxing_made_from_the_r2scan_host": {"lattice_angstrom": [[10.878, 0.006, -0.156], [0.005, 10.866, -0.196], [-0.155, -0.196, 11.021]], "positions_angstrom": {"O1": [0.79, 6.66, 10.83], "O2": [1.73, 5.79, 3.19], "O3": [7.21, 0.14, 10.57], "O4": [5.81, 7.88, 1.13], "O5": [3.27, 4.72, 0.95], "O6": [8.1, 3.41, 1.06], "O7": [7.41, 4.2, 3.84], "O8": [0.83, 9.95, 6.44], "O9": [6.06, 5.36, 0.5], "O10": [10.7, 8.04, 2.7], "O11": [5.82, 1.5, 4.81], "O12": [10.4, 9.46, -0.04], "O13": [7.5, 3.48, 9.47], "O14": [6.75, 4.44, 6.76], "O15": [9.87, 5.52, 4.72], "O16": [2.96, 7.8, 2.01], "O17": [8.99, 9.56, 7.73], "O18": [9.81, 4.6, 7.81], "O19": [7.84, 8.43, 10.53], "O20": [10.19, 10.76, 4.23], "O21": [3.3, 8.38, 7.54], "O22": [1.54, 9.89, 9.2], "O23": [3.86, 0.44, 8.86], "O24": [8.97, 5.85, 9.97], "O25": [3.76, -0.02, 6.11], "O26": [9.73, 0.83, 9.32], "O27": [2.49, 2.2, 0.4], "O28": [3.95, 6.12, 5.53], "O29": [7.35, 7.23, 4.54], "O30": [10.14, 4.3, 2.32], "O31": [4.91, 6.12, 2.88], "O32": [1.84, 1.92, 5.36], "O33": [6.5, 1.12, 7.86], "O34": [8.63, 6.58, 1.6], "O35": [1.5, 3.01, 2.9], "O36": [5.41, 2.82, 1.73], "O37": [4.01, 3.56, 3.97], "O38": [3.8, 2.98, 6.84], "O39": [7.75, 9.29, 2.17], "O40": [5.23, 10.65, 1.62], "O41": [3.5, 1.09, 3.16], "O42": [1.72, 4.1, 8.83], "O43": [4.67, 3.0, 9.84], "O44": [4.52, 8.79, 3.88], "O45": [7.25, 10.03, 5.17], "O46": [1.22, 1.34, 7.93], "O47": [6.4, 6.35, 9.11], "O48": [6.02, 8.67, 7.16], "O49": [8.35, 6.66, 7.02], "O50": [9.0, 1.54, 6.76], "O51": [5.23, 9.17, 9.79], "O52": [10.28, 2.73, 4.35], "O53": [3.89, 5.8, 8.02], "O54": [3.52, 7.13, 10.26], "O55": [10.76, 1.19, 1.8], "O56": [1.66, 10.2, 3.4], "O57": [9.75, 8.15, 5.33], "O58": [1.45, 4.71, 5.99], "O59": [1.88, 7.72, 5.15], "O60": [2.55, 10.08, 0.68], "O61": [0.76, 6.72, 7.92], "O62": [7.9, 1.26, 2.95], "O63": [10.71, 3.93, 10.73], "Sn64": [6.34, 3.48, 0.01], "Sn65": [9.3, 4.96, 0.64], "Sn66": [7.91, 8.45, 6.25], "Sn67": [0.55, 4.47, 4.11], "Sn68": [7.85, 5.16, 8.32], "Sn69": [3.32, 6.93, 3.86], "Sn70": [8.88, 9.98, 9.74], "Sn71": [2.45, 6.61, 6.84], "Sn72": [6.51, 9.68, 0.46], "Sn73": [4.84, 7.52, 8.68], "Sn74": [3.37, 2.98, 2.11], "Sn75": [4.36, 6.45, 0.9], "Sn76": [10.35, 0.28, 7.44], "Sn77": [3.89, 1.79, 5.08], "Sn78": [1.74, 3.07, 7.1], "Sn79": [3.5, 9.91, 2.43], "Sn80": [8.72, 3.0, 3.04], "Sn81": [0.16, 5.34, 9.41], "Sn82": [0.42, 9.03, 4.6], "Sn83": [2.56, 10.3, 7.49], "Sn84": [0.66, 1.23, 3.84], "Zn85": [7.7, 5.4, 5.32], "Zn86": [4.86, 2.05, 8.22], "Zn87": [1.83, 8.23, 10.15], "Zn88": [8.21, 1.94, 8.58], "Zn89": [8.4, 10.45, 3.55], "Zn90": [10.22, 6.28, 6.47], "Zn91": [2.9, 3.63, 10.24], "Zn92": [9.32, 8.44, 1.23], "Zn93": [9.17, 6.95, 3.56], "Zn94": [4.89, 4.78, 6.7], "Zn95": [0.6, 2.69, 0.96], "Zn96": [7.25, 1.08, 6.02], "Zn97": [5.64, 4.38, 3.31], "Zn98": [5.23, 9.6, 5.56], "Zn99": [7.25, 6.86, -0.06], "Zn100": [0.74, 10.53, 1.01], "Zn101": [2.76, 0.31, 10.47], "Zn102": [5.98, 1.25, 2.86], "Zn103": [1.1, 6.97, 1.72], "Zn104": [6.34, 7.88, 3.04], "Zn105": [5.85, 10.46, 8.57], "Co106": [7.47, 4.93, 1.91]}}, "gap_in_hse06_ev": 2.5, "gap_in_r2scan_ev": 1.29, "levels": [{"charges": "+4/+3", "above_valence_edge_in_hse06_ev": -0.27, "below_conduction_edge_in_hse06_ev": 2.77, "above_valence_edge_in_r2scan_ev": -0.38, "notes_on_hse06": ["Here it lies below the valence edge, so charge +4 is at best metastable."]}, {"charges": "+3/+2", "above_valence_edge_in_hse06_ev": 0.86, "below_conduction_edge_in_hse06_ev": 1.63, "above_valence_edge_in_r2scan_ev": 0.43}, {"charges": "+2/+1", "above_valence_edge_in_hse06_ev": null, "below_conduction_edge_in_hse06_ev": null, "notes_on_hse06": ["Here there is no value, as a carrier is spread over the cell at charge +1."]}, {"charges": "+1/0", "above_valence_edge_in_hse06_ev": null, "below_conduction_edge_in_hse06_ev": null, "notes_on_hse06": ["Here there is no value, as a carrier is spread over the cell at charge +1 and 0."]}], "vertical_levels": [{"from_charge": "+4", "to_charge": "+3", "above_valence_edge_in_hse06_ev": 0.58, "below_conduction_edge_in_hse06_ev": 1.92}, {"from_charge": "+3", "to_charge": "+2", "above_valence_edge_in_hse06_ev": 1.9, "below_conduction_edge_in_hse06_ev": 0.59}, {"from_charge": "+2", "to_charge": "+3", "above_valence_edge_in_hse06_ev": -0.27, "below_conduction_edge_in_hse06_ev": 2.77, "notes_on_hse06": ["Here it lies within the valence band."]}], "u_by_charge_in_hse06_ev": {"+3": 1.14}, "states_in_hse06": [{"charge": "+4", "unpaired_electrons": 1, "carriers": "on or beside the defect", "formation_energy_in_r2scan_ev": -2.34, "correction_included_in_hse06_ev": 2.5, "bonds_of_the_added_Co": "O at 1.81, O at 1.82, O at 1.90, O at 1.90, O at 1.92, O at 2.05 Å", "atoms_with_most_spin": [{"atom": "Co106", "spin": 1.08}], "other_minima": [{"uncorrected_energy_over_this_in_hse06_ev": -0.14, "unpaired_electrons": 5, "carriers": "some trapped elsewhere in the film"}, {"uncorrected_energy_over_this_in_hse06_ev": 0.08, "unpaired_electrons": 3}], "unpaired_electrons_tried_in_either_method": [1, 3, 5], "starts": {"HSE06": 3, "r²SCAN": 19}, "largest_force_ev_per_angstrom": 0.023, "relaxed_positions_of_atoms_that_moved_over_0.15_angstrom": {"O4": [6.05, 7.6, 1.35], "O6": [8.12, 3.29, 0.93], "O7": [7.32, 4.48, 3.42], "O9": [6.2, 5.34, 0.63], "O11": [5.81, 1.73, 4.91], "O14": [6.67, 4.44, 6.46], "O19": [7.99, 8.4, 10.61], "O29": [7.23, 7.01, 3.8], "O31": [4.98, 5.9, 2.83], "O34": [8.44, 6.37, 1.56], "O36": [5.36, 2.56, 1.51], "O39": [7.95, 9.4, 2.18], "O40": [5.42, 10.23, 1.99], "O41": [3.68, 1.02, 3.19], "O43": [4.71, 3.19, 9.72], "O44": [4.43, 8.71, 4.04], "O45": [7.25, 9.87, 5.04], "O47": [6.35, 6.23, 8.99], "O49": [8.19, 6.65, 6.78], "O51": [5.35, 9.03, 9.94], "O62": [7.78, 1.42, 3.16], "Sn65": [9.29, 4.84, 0.47], "Sn66": [7.96, 8.6, 6.44], "Sn68": [7.8, 5.1, 8.14], "Sn72": [6.64, 9.58, 0.56], "Zn85": [7.75, 5.52, 5.15], "Zn89": [8.55, 10.63, 3.53], "Zn96": [7.15, 0.91, 6.06], "Zn97": [5.89, 3.65, 4.39], "Zn98": [4.73, 9.19, 5.92], "Zn99": [7.38, 6.85, -0.36], "Zn104": [6.41, 8.8, 3.44], "Zn105": [5.83, 10.47, 8.77], "Co106": [6.72, 6.1, 2.32]}}, {"charge": "+3", "unpaired_electrons": 4, "carriers": "on or beside the defect", "lowest_of_the_charges_tried_at_fermi_levels": "below 0.86 eV", "formation_energy_in_r2scan_ev": -2.72, "correction_included_in_hse06_ev": 1.53, "bonds_of_the_added_Co": "O at 1.86, O at 1.96, O at 1.99, O at 2.09, O at 2.10, O at 2.20 Å", "atoms_with_most_spin": [{"atom": "Co106", "spin": 3.2}, {"atom": "O31", "spin": 0.23, "from_the_added_atom_angstrom": 1.9, "bonds": "Co at 1.86, Sn at 2.06, Sn at 2.11 Å"}, {"atom": "O29", "spin": 0.14, "from_the_added_atom_angstrom": 2.0, "bonds": "Co at 1.96, Zn at 1.99, Zn at 2.02, Zn at 2.02 Å"}, {"atom": "O34", "spin": 0.13, "from_the_added_atom_angstrom": 2.0, "bonds": "Co at 1.99, Sn at 2.04, Zn at 2.21, Zn at 2.24, Zn at 2.29 Å"}], "other_minima": [{"uncorrected_energy_over_this_in_hse06_ev": 0.09, "unpaired_electrons": 2}], "unpaired_electrons_tried_in_either_method": [0, 2, 4], "starts": {"HSE06": 2, "r²SCAN": 22}, "largest_force_ev_per_angstrom": 0.021, "relaxed_positions_of_atoms_that_moved_over_0.15_angstrom": {"O4": [5.98, 7.7, 1.22], "O7": [7.4, 4.37, 3.54], "O11": [5.82, 1.64, 4.91], "O14": [6.67, 4.42, 6.48], "O29": [7.32, 7.06, 4.02], "O31": [4.93, 5.95, 2.83], "O34": [8.5, 6.42, 1.58], "O36": [5.37, 2.57, 1.51], "O39": [7.89, 9.38, 2.15], "O40": [5.37, 10.3, 1.93], "O41": [3.65, 1.05, 3.18], "O43": [4.7, 3.16, 9.72], "O44": [4.45, 8.73, 4.0], "O45": [7.29, 9.87, 5.02], "O47": [6.33, 6.23, 8.97], "O49": [8.24, 6.63, 6.85], "O62": [7.81, 1.38, 3.13], "Sn65": [9.3, 4.88, 0.51], "Sn66": [7.95, 8.55, 6.39], "Sn68": [7.82, 5.09, 8.18], "Sn74": [3.5, 3.08, 2.14], "Zn85": [7.8, 5.5, 5.2], "Zn89": [8.56, 10.58, 3.49], "Zn93": [9.29, 7.06, 3.57], "Zn96": [7.17, 0.85, 6.06], "Zn97": [5.98, 3.57, 4.54], "Zn98": [4.71, 9.18, 5.9], "Zn99": [7.29, 6.82, -0.32], "Zn104": [6.42, 8.74, 3.43], "Zn105": [5.81, 10.51, 8.77], "Co106": [6.75, 6.05, 2.45]}}, {"charge": "+2", "unpaired_electrons": 3, "carriers": "on or beside the defect", "lowest_of_the_charges_tried_at_fermi_levels": "above 0.86 eV", "formation_energy_in_r2scan_ev": -2.29, "correction_included_in_hse06_ev": 0.79, "bonds_of_the_added_Co": "O at 1.98, O at 2.11, O at 2.11, O at 2.13, O at 2.23, O at 2.27 Å", "atoms_with_most_spin": [{"atom": "Co106", "spin": 2.73}], "unpaired_electrons_tried_in_either_method": [1, 3], "starts": {"HSE06": 1, "r²SCAN": 10}, "largest_force_ev_per_angstrom": 0.013, "relaxed_positions_of_atoms_that_moved_over_0.15_angstrom": {"O4": [5.97, 7.76, 1.25], "O7": [7.44, 4.35, 3.62], "O11": [5.82, 1.66, 4.91], "O14": [6.67, 4.42, 6.52], "O29": [7.38, 7.2, 4.29], "O31": [4.85, 5.97, 2.86], "O36": [5.39, 2.62, 1.55], "O37": [4.1, 3.5, 4.08], "O39": [7.88, 9.4, 2.13], "O40": [5.33, 10.36, 1.85], "O41": [3.65, 1.06, 3.2], "O43": [4.71, 3.17, 9.76], "O45": [7.27, 9.92, 4.98], "O47": [6.33, 6.21, 8.98], "O56": [1.71, 10.27, 3.53], "O62": [7.82, 1.37, 3.09], "Sn74": [3.52, 3.11, 2.16], "Sn83": [2.47, 10.4, 7.61], "Zn85": [7.83, 5.47, 5.23], "Zn89": [8.55, 10.58, 3.49], "Zn93": [9.31, 7.05, 3.58], "Zn95": [0.71, 2.8, 1.05], "Zn96": [7.16, 0.84, 6.05], "Zn97": [5.96, 3.59, 4.55], "Zn98": [4.69, 9.18, 5.89], "Zn99": [7.28, 6.81, -0.29], "Zn100": [0.69, 10.63, 0.91], "Zn104": [6.4, 8.67, 3.36], "Zn105": [5.8, 10.53, 8.75], "Co106": [6.79, 6.04, 2.49]}}, {"charge": "+1", "unpaired_electrons": 4, "carriers": "some spread over the cell", "bonds_of_the_added_Co": "O at 1.97, O at 2.10, O at 2.11, O at 2.13, O at 2.23, O at 2.27 Å", "atoms_with_most_spin": [{"atom": "Co106", "spin": 2.73}], "other_minima": [{"uncorrected_energy_over_this_in_hse06_ev": 0.0, "unpaired_electrons": 2}], "unpaired_electrons_tried_in_either_method": [0, 2, 4], "starts": {"HSE06": 4, "r²SCAN": 13}, "largest_force_ev_per_angstrom": 0.012, "relaxed_positions_of_atoms_that_moved_over_0.15_angstrom": {"O4": [5.97, 7.75, 1.24], "O7": [7.43, 4.35, 3.61], "O11": [5.81, 1.66, 4.9], "O14": [6.66, 4.42, 6.5], "O29": [7.37, 7.2, 4.28], "O31": [4.85, 5.97, 2.85], "O36": [5.39, 2.61, 1.54], "O39": [7.88, 9.39, 2.12], "O40": [5.34, 10.36, 1.85], "O41": [3.65, 1.06, 3.19], "O43": [4.7, 3.17, 9.75], "O45": [7.27, 9.92, 4.97], "O47": [6.33, 6.21, 8.97], "O62": [7.81, 1.36, 3.08], "Sn68": [7.83, 5.08, 8.2], "Sn74": [3.51, 3.11, 2.16], "Sn83": [2.47, 10.4, 7.61], "Zn85": [7.83, 5.47, 5.23], "Zn89": [8.55, 10.58, 3.49], "Zn93": [9.3, 7.05, 3.57], "Zn95": [0.71, 2.79, 1.04], "Zn96": [7.16, 0.84, 6.04], "Zn97": [5.96, 3.6, 4.56], "Zn98": [4.69, 9.18, 5.89], "Zn99": [7.28, 6.81, -0.3], "Zn100": [0.69, 10.64, 0.91], "Zn104": [6.4, 8.67, 3.35], "Zn105": [5.8, 10.51, 8.74], "Co106": [6.78, 6.03, 2.48]}}, {"charge": "0", "unpaired_electrons": 3, "carriers": "some spread over the cell", "bonds_of_the_added_Co": "O at 1.97, O at 2.10, O at 2.11, O at 2.12, O at 2.22, O at 2.27 Å", "atoms_with_most_spin": [{"atom": "Co106", "spin": 2.73}], "unpaired_electrons_tried_in_either_method": [1, 3], "starts": {"HSE06": 2, "r²SCAN": 12}, "largest_force_ev_per_angstrom": 0.013, "relaxed_positions_of_atoms_that_moved_over_0.15_angstrom": {"O4": [5.97, 7.75, 1.24], "O7": [7.42, 4.35, 3.61], "O11": [5.81, 1.67, 4.9], "O14": [6.65, 4.42, 6.49], "O29": [7.37, 7.2, 4.27], "O31": [4.85, 5.96, 2.85], "O36": [5.38, 2.6, 1.54], "O39": [7.88, 9.39, 2.12], "O40": [5.34, 10.35, 1.86], "O41": [3.65, 1.07, 3.19], "O43": [4.7, 3.18, 9.74], "O45": [7.26, 9.92, 4.97], "O47": [6.33, 6.22, 8.97], "O62": [7.81, 1.36, 3.08], "Sn68": [7.83, 5.08, 8.19], "Sn74": [3.51, 3.11, 2.16], "Sn83": [2.47, 10.4, 7.61], "Zn85": [7.83, 5.47, 5.22], "Zn89": [8.55, 10.57, 3.49], "Zn93": [9.3, 7.05, 3.57], "Zn94": [4.77, 4.79, 6.8], "Zn95": [0.7, 2.79, 1.03], "Zn96": [7.15, 0.85, 6.03], "Zn97": [5.95, 3.61, 4.57], "Zn98": [4.68, 9.17, 5.89], "Zn99": [7.28, 6.8, -0.3], "Zn104": [6.4, 8.68, 3.35], "Zn105": [5.8, 10.5, 8.73], "Co106": [6.78, 6.03, 2.47]}}]}